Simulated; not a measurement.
{"formula": "Y2Ir3ZnGe4", "space_group": "P-4m2", "property": "plasma frequency and Fermi velocity", "method": {"name": "r²SCAN", "program": "The DFT code and BoltzTraP2 26.3.1", "known_error": "In our tests on 28 metals, its plasma frequencies missed the measured ones by 13% in the median and were mostly too high, most of all in the magnets Fe and FeSn, at 1.7 and 2.6 times the measured."}, "notes": ["BoltzTraP2 interpolated the bands from 720 irreducible k-points. The sums over the Fermi surface are at 300 K, without spin–orbit coupling. The plasma frequency is Drude's, unscreened. All electrons are taken to have one mean free path λ, which isn't calculated. Correlations that make electrons heavier are left out."], "values": {"plasma_frequency_eV": 4.21, "rms_fermi_velocity_1e5_m_per_s": 5.11, "resistivity_times_mean_free_path_1e-16_ohm_m2": 15.1, "lowest_plasma_frequency_eV": 2.43, "highest_plasma_frequency_eV": 4.86, "resistivity_times_mean_free_path_along_best_axis_1e-16_ohm_m2": 11.4, "resistivity_times_mean_free_path_along_worst_axis_1e-16_ohm_m2": 42.2}, "structure": {"cell": {"a": 4.177, "c": 10.274}, "sites": [["Y", "2g", 0, 0.5, 0.2556], ["Ir", "1a", 0, 0, 0], ["Ir", "2g", 0, 0.5, 0.6264], ["Zn", "1b", 0.5, 0.5, 0], ["Ge", "1c", 0.5, 0.5, 0.5], ["Ge", "1d", 0, 0, 0.5], ["Ge", "2g", 0, 0.5, 0.8603]], "relaxed_in": "r²SCAN", "starting_structure": "a calculated one from the Alexandria database"}, "ground_state": {"method": "r²SCAN", "program": "dft", "energy_above_hull_meV_per_atom": 75, "magnetic_order": "none"}, "notes_on_the_results": {"notes": ["The plasma frequency is 4.86 eV in the ab plane and 2.43 along c, with a root mean square of 4.21. On their own k-mesh, these sums have 0.46 states per eV and atom at the Fermi level.", "The resistivity times λ is 11.4 × 10⁻¹⁶ Ω m² in the ab plane and 42.2 along c, with a harmonic mean of 15.1."]}, "run_times": {"this_property": ["r²SCAN single point with band energies (10 atoms, 256 k-points, bands at 50 k-points): 16 s on 4 vCPUs (AMD EPYC).", "r²SCAN single point with band energies, 6 runs (10 atoms, 256 k-points): from 10 s (bands at 126 k-points) to 28 s (bands at 320 k-points) on 16 vCPUs, summing to 2.2 min.", "BoltzTraP2, band interpolation and Boltzmann transport, 4 runs (10 atoms, 7 bands): from 4 s (50 irreducible k-points) to 8 s (720 irreducible k-points) on 4 vCPUs (Intel Xeon), summing to 23 s.", "Together these used 38 vCPU-minutes."]}}